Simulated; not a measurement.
{"formula": "UFe4Al8", "space_group": "I4/mmm", "property": "plasma frequency and Fermi velocity", "method": {"name": "r²SCAN", "program": "The DFT code and BoltzTraP2 26.3.1", "known_error": "In our tests on 28 metals, its plasma frequencies missed the measured ones by 13% in the median and were mostly too high, most of all in the magnets Fe and FeSn, at 1.7 and 2.6 times the measured."}, "notes": ["BoltzTraP2 interpolated the bands from 1323 irreducible k-points. The sums over the Fermi surface are at 300 K, without spin–orbit coupling, averaged over magnetic domains. The plasma frequency is Drude's, unscreened. All electrons are taken to have one mean free path λ, which isn't calculated. Correlations that make electrons heavier are left out.", "In reality an actinide's 5f bands are much changed by spin–orbit coupling and by correlation, which are left out, so these figures are only a rough guide wherever those bands reach the Fermi level.", "These are the figures of the magnetic order that is given, and can change much with that order.", "The remaining notes are on the crystal's structure and ground state.", "A partly filled 5f shell has several states in r²SCAN, and a calculation can end in one that is up to 0.1 eV per atom above the lowest, with another gap and another ranking of the magnetic orders. In our tests, r²SCAN's volumes for metals with moments on uranium ran from 4% too small to 7% too large.", "DFT can miss strong correlation in the 5f bands of uranium, so the real states at the Fermi level may be quite different.", "r²SCAN can give a metal moments that are too large, or that the real one lacks, and can choose the wrong order."], "caution": "The crystal's structure or ground state is in some doubt; see the notes after the results.", "structure": {"cell": {"a": 8.767, "c": 4.975}, "sites": [["U", "2a", 0, 0, 0], ["Fe", "8f", 0.25, 0.25, 0.25], ["Al", "8i", 0.3443, 0, 0], ["Al", "8j", 0.278, 0.5, 0]], "relaxed_in": "r²SCAN", "starting_structure": "a calculated one from the Materials Project"}, "values": {"plasma_frequency_eV": 2.45, "rms_fermi_velocity_1e5_m_per_s": 2.53, "resistivity_times_mean_free_path_1e-16_ohm_m2": 22.1, "lowest_plasma_frequency_eV": 2.39, "highest_plasma_frequency_eV": 2.58, "resistivity_times_mean_free_path_along_best_axis_1e-16_ohm_m2": 20.0, "resistivity_times_mean_free_path_along_worst_axis_1e-16_ohm_m2": 23.4, "spin_polarisation_of_current_percent": -1}, "ground_state": {"method": "r²SCAN", "program": "dft", "energy_above_hull_meV_per_atom": 0, "magnetic_order": "ferrimagnetic", "kind_of_order_is_decided_in_this_method": false}, "notes_on_the_results": {"notes": ["The plasma frequency is 2.39 eV in the ab plane and 2.58 along c, with a root mean square of 2.45.", "The resistivity times λ is 23.4 × 10⁻¹⁶ Ω m² in the ab plane and 20.0 along c, with a harmonic mean of 22.1.", "The mean plasma frequency is 1.72 eV for the majority spin and 1.75 eV for the minority spin, which add in squares. In these sums the two spins have 0.28 and 0.24 states per eV and atom, with root-mean-square velocities of 2.42 and 2.65 × 10⁵ m/s. With one relaxation time, the current's spin polarisation is 1%, in favour of the minority spin.", "The remaining notes are on the crystal's structure and ground state.", "The ground state's moments on uranium are the spins alone, without the orbital moments that spin–orbit coupling brings. The real moments on uranium, and their order, may be quite different, and in many such metals they vanish.", "The magnetic order is undecided, since most of the net moment is that of U spins, alone or in chains or layers, on which the other spins' couplings largely cancel, and no order was obtained that differs only in that these alternate.", "In its magnetic order, a distortion strains the crystal by up to 0.9% and shifts atoms by up to 0.02 Å, which is averaged out in the structure that is given."]}, "run_times": {"this_property": ["r²SCAN single point with band energies, 8 runs (13 atoms, 500 k-points, spin-polarised): from 53 s (bands at 82 k-points) to 1.8 min (bands at 662 k-points) on 16 vCPUs (AMD EPYC), summing to 10 min.", "BoltzTraP2, band interpolation and Boltzmann transport, 4 runs (13 atoms): from 6 s (14 bands, 82 irreducible k-points) to 14 s (15 bands, 1,323 irreducible k-points) on 4 vCPUs (AMD EPYC), summing to 35 s.", "Together these used 2.8 vCPU-hours."]}}